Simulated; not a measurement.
{"formula": "BaMoO3(SeO3)", "space_group": "P2_1/c", "property": "surface energy and band edges", "of": {"face": "(0 1 0)", "termination": "half a plane of O, with O at 0.72 Å, Mo at 1.71 Å, half a plane of O at 1.81 Å and Se at 1.95 Å beneath it as cut"}, "method": {"name": "r²SCAN on a slab, with HSE06 for the band edges that are marked so", "program": "dft", "known_error": "In our tests on ten faces, ionisation energies were on average 0.4 eV off in HSE06 and 0.8 in r²SCAN, and up to 1.1 and 1.7 too low (MgO), and seven faces' affinities 0.3 and 0.4 eV off on average, and up to 0.9 and 1.2; the surface energy is untested."}, "notes": ["The cut isn't flat, but goes round some atoms.", "The cut breaks 15.2 Ba–O (2.77 to 2.98 Å) and 3.8 Mo–O (2.25 Å) bonds per nm², for the two new faces together.", "The slab is bare and stoichiometric. A learned potential (PET-OMat) chose its cut and starting positions, from which r²SCAN relaxed it, with its middle held. A reconstruction may have been missed.", "The remaining notes are on the crystal's structure and ground state.", "In a wide-gap oxide of Ti, V, Nb, Ta, Mo or W, the gap in r²SCAN is typically 0 to 15% below the measured edge of absorption, by our tests."], "caution": "Some of these results are doubtful; see the notes after them.", "values": {"surface_energy_J_per_m2": 0.5, "ionisation_energy_eV": 8.23, "electron_affinity_eV": 4.82, "ionisation_energy_hse06_eV": 8.94, "electron_affinity_hse06_eV": 4.51, "gap_at_face_eV": 3.42, "tensile_surface_stress_averaged_over_directions_N_per_m": -0.2, "outer_atoms_move_out_from_slab_middle_A": {"O": -0.21}}, "structure": {"cell": {"a": 6.274, "b": 10.217, "c": 8.399, "beta": 95.21}, "sites": [["Ba", "4e", 0.2335, 0.1906, 0.0124], ["Mo", "4e", 0.2731, 0.5793, 0.2319], ["Se", "4e", 0.2084, 0.6025, 0.8243], ["O", "4e", 0.0611, 0.0173, 0.2254], ["O", "4e", 0.0834, 0.7388, 0.7409], ["O", "4e", 0.1058, 0.6137, 0.0043], ["O", "4e", 0.3114, 0.088, 0.6982], ["O", "4e", 0.3163, 0.5894, 0.4414], ["O", "4e", 0.4927, 0.153, 0.3258]], "relaxed_in": "r²SCAN", "starting_structure": "a calculated one from the Materials Project", "slab": {"atoms": 108, "thickness_A": 30.7, "surface_cell": {"a": 6.27, "b": 8.4, "gamma": 95.2}}}, "ground_state": {"method": "r²SCAN", "program": "dft", "energy_above_hull_meV_per_atom": 0, "magnetic_order": "none"}, "notes_on_the_results": {"notes": ["Relaxing moves O atoms by up to 1.1 Å, so the values are of a face that has rearranged, and may no longer end as it was cut.", "Another cut of this face gives 0.4 J/m²."]}, "run_times": {"this_property": ["The learned potential PET-OMat, first guess at the structure, which DFT may not use (36 atoms): 12 s on 4 vCPUs (AMD EPYC).", "The learned potential PET-OMat, screening and relaxations of candidate slabs, 4 runs: from 1.8 min (at most 128 atoms, 1 face) to 18 min (at most 128 atoms, 14 faces) on 16 vCPUs, summing to 32 min.", "r²SCAN relaxation in a fixed cell, 9 runs (cell with vacuum): from 37 s (72 atoms, 6 k-points, 8 steps) to 2.9 min (180 atoms, 4 k-points, 9 steps) on 16 vCPUs (AMD EPYC), summing to 12 min.", "r²SCAN single point, 15 runs: from 11 s (36 atoms, 36 k-points) to 1.7 min (180 atoms, 4 k-points, cell with vacuum) on 16 vCPUs (AMD EPYC), summing to 9.6 min.", "r²SCAN single point (36 atoms, 24 k-points): 37 s on 4 vCPUs (AMD EPYC).", "r²SCAN single point with band energies, 4 runs (cell with vacuum): from 84 s (108 atoms, 12 k-points, bands at 20 k-points) to 3.9 min (180 atoms, 4 k-points, bands at 14 k-points) on 16 vCPUs (AMD EPYC), summing to 11 min.", "r²SCAN single point with band energies, 2 runs (36 atoms, 12 k-points, bands at 1 k-point): 25 to 29 s each on 4 vCPUs (AMD EPYC).", "HSE06 single point with band energies (36 atoms, 12 k-points, bands at 2 k-points): 31 s on 16 vCPUs (AMD EPYC).", "HSE06 single point, 4 runs (cell with vacuum): from 69 s (72 atoms, 2 k-points) to 4.6 min (108 atoms, 4 k-points) on 16 vCPUs (AMD EPYC), summing to 9.1 min.", "Together these used 20 vCPU-hours.", "These runs were for 5 cuts of its faces together."]}}